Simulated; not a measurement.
{"formula": "YScAu", "space_group": "P-62m", "property": "Mössbauer parameters", "of": {"nucleus": "197Au"}, "method": {"name": "r²SCAN", "program": "dft", "known_error": "Those of linear gold(I) were 11 to 38% too small, and those of square-planar gold(III) up to 1.9 mm/s off, most of all where the measured one is near zero."}, "notes": ["Spin–orbit coupling is left out, which can move the gradients at and beside Au. In our tests it moved some heavy elements' by next to nothing, and Bi's in Bi₂Se₃ by over half.", "The line was fitted to shifts from −1.47 to +2.45 mm/s, so one outside that range may be further off."], "caution": "The crystal's structure or ground state is in some doubt; see the notes after the results.", "values": {"sites": {"Au1": {"isomer_shift_mm_per_s": null, "quadrupole_splitting_mm_per_s": -2.1, "Vzz_1e21_V_per_m2": -19.8, "asymmetry": 0, "Vzz_axis": "along c"}, "Au2": {"isomer_shift_mm_per_s": null, "quadrupole_splitting_mm_per_s": -3.2, "Vzz_1e21_V_per_m2": -30.2, "asymmetry": 0, "Vzz_axis": "along c"}}}, "structure": {"cell": {"a": 7.199, "c": 4.786}, "sites": [["Y", "3f", 0.4089, 0, 0], ["Sc", "3g", 0.7428, 0, 0.5], ["Au", "1a", 0, 0, 0], ["Au", "2d", "1/3", "2/3", 0.5]], "relaxed_in": "r²SCAN", "starting_structure": "a calculated one from the Alexandria database"}, "ground_state": {"method": "r²SCAN", "program": "dft", "energy_above_hull_meV_per_atom": 23, "magnetic_order": "none"}, "notes_on_the_results": {"notes": ["The parameters are for atoms at rest. Velocities are for the γ ray of 77.3 keV. The splitting has the sign of eQVzz, for the ground level's tabulated quadrupole moment Q of +547 mb (Stone, IAEA, INDC(NDS)-0833, 2021). A site's number counts its element's sites in the structure's order.", "At Au1 the isomer shift comes out as +5.89 mm/s.", "At Au2 the isomer shift comes out as +6.81 mm/s.", "By Löwdin's projections in the DFT code, Au1's d orbitals hold 9.50 electrons, and dxy + dx²−y² − (dxz + dyz)/2 − dz² is +0.01, with z along the axis of Vzz; Au2's d orbitals hold 9.51 electrons, and dxy + dx²−y² − (dxz + dyz)/2 − dz² is −0.01, with z along the axis of Vzz. These counts move charge from anions to cations, so they compare only between sites with like neighbours, and to about 0.03 electron. A positive imbalance makes Vzz more positive, but uneven p orbitals, which aren't counted, often outweigh it.", "The isomer shift is against a source in Pt, from the density at the nucleus by a straight line that is fitted to the measured shifts of 12 sites. It misses those by nearly a fifth of their range, so the shift isn't given as a value.", "The remaining notes are on the crystal's structure and ground state.", "The crystal lies 23 meV per atom above another structure of this formula, one built by analogy with a form of CeAuZn, in space group Pnma."]}, "run_times": {"this_property": ["r²SCAN single point with electric field gradients (9 atoms, 2,448 k-points): 2.8 min on 4 vCPUs (Intel Xeon).", "r²SCAN single point with electric field gradients on a coarser k-mesh as a check (9 atoms, 1,053 k-points): 61 s on 4 vCPUs (Intel Xeon).", "r²SCAN single point (9 atoms, 539 k-points): 30 s on 4 vCPUs (AMD EPYC).", "Together these used 17 vCPU-minutes."]}}